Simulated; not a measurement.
{"formula": "Pr2SmN3", "space_group": "P-3m1", "property": "refractive index and optical absorption", "method": {"name": "r²SCAN by independent particles, moved to HSE06's gap, without excitons, local fields, phonons or spin–orbit coupling", "program": "our DFT code", "known_error": "We have no test with 4f electrons held in the core, and in our tests on 54 other crystals with direct gaps over 1.2 eV, it missed the refractive index measured below the gap by 3% on average."}, "notes": ["The onsets share the error of HSE06's gap. In our tests on six semiconductors with 4f electrons in the core, HSE06's gap was narrower than the measured one, mostly an edge of absorption, by 0.35 eV on average and by up to 0.6.", "The remaining notes are on the crystal's structure and ground state.", "Pr and Sm are calculated as trivalent, with their 4f electrons held in the core, so those moments and levels are left out. Their PAW files are pslibrary's, regenerated with an added f projector that was set by agreement with VASP.", "Sm's empty 4f level may really lie below the conduction band, and narrow the gap."], "caution": "Some of these results are doubtful; see the notes after them.", "structure": {"cell": {"a": 3.649, "c": 8.944}, "sites": [["Pr", "2d", "1/3", "2/3", 0.3305], ["Sm", "1a", 0, 0, 0], ["N", "1b", 0, 0, 0.5], ["N", "2d", "1/3", "2/3", 0.8393]], "relaxed_in": "r²SCAN", "starting_structure": "a calculated one from the Open Quantum Materials Database"}, "values": {"refractive_index_at_long_wavelengths": 3.79, "electronic_permittivity": 14.3, "refractive_index_at_589_nm": 2.68, "refractive_index_at_589_nm_by_polarisation": {"across c": 2.68, "along c": 2.67}, "birefringence_at_long_wavelengths": 0.022, "birefringence_at_589_nm": 0.007, "abbe_number": null, "onset_of_direct_absorption_at_1_per_μm_eV": 0.69, "onset_above_band_gap_eV": 0.13, "onset_of_direct_absorption_at_10_per_μm_eV": 0.76, "direct_absorption_at_589_nm_per_μm": 24, "efficiency_of_an_ideal_solar_cell_0.5_μm_thick_by_direct_absorption_percent": 16.5}, "ground_state": {"method": "r²SCAN", "program": "our DFT code", "energy_above_hull_meV_per_atom": 7, "magnetic_order_without_4f_moments": "none"}, "notes_on_the_results": {"notes": ["Every transition is moved up by 0.49 eV, which makes the least direct gap 0.69 eV, as in HSE06. The band gap in HSE06 is 0.56 eV, and without phonons nothing is absorbed between the two.", "The transition across r²SCAN's least direct gap, at M, is allowed: its Kane energy 2|p|²/m is 2.41 eV, as a mean over polarisations. That is summed over the 2 transitions within about 0.03 eV of the lowest.", "Up to 8 eV, the mean ε₂, smoothed by 0.1 eV, has a peak of 12 at 0.9 eV.", "Light of 589 nm lies above the direct gap, so the index there is the real part of a complex one, which we haven't tested and which can change fast with the wavelength. The mean index doesn't rise from 656 nm to 486, where it is 2.76 and 2.57, so it has no Abbe number.", "Sunlight (AM1.5G) offers 64.3 mA/cm² above the band gap of 0.56 eV, of which a film 500 nm thick on a mirror, with no reflection at its front, absorbs 60.8 by direct transitions. With only the radiative loss of a perfect absorber with that gap, a film's efficiency would be 16.5%. That is as uncertain as the absorption near the edge.", "The shift exceeds the gap that it corrects, so the strength of the absorption near the edge is uncertain. The 4f electrons of Pr and Sm are held in the core, so every transition from or to them is missing, and the real crystal can absorb light below these onsets.", "The remaining notes are on the crystal's structure and ground state.", "In r²SCAN, a gap as narrow as this crystal's is often half the real one, or less."]}, "run_times": {"this_property": ["Our DFT code, HSE06 single point with band energies, 2 runs (6 atoms, 144 k-points): 24 s (bands at 1 k-point) and 78 s (bands at 6 k-points) on 16 vCPUs.", "Our DFT code, r²SCAN single point with independent-particle optics, 2 runs (6 atoms, 400 k-points): 4 s (1 k-point for the optics, 23 empty bands) and 3.9 min (37 empty bands, k·p interpolation between the k-points) on 4 vCPUs (AMD EPYC).", "Together these used 43 vCPU-minutes."]}}